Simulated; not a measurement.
{"formula": "TlUH2Cl8", "space_group": "P-1", "property": "Bader charges", "method": {"name": "r²SCAN+rVV10, with Bader's analysis of the density", "program": "our DFT code", "known_error": "In our tests on over 100 crystals, our DFT code's and VASP's mean charges of an element differed by 0.01 e in the median, and by about 0.3 e at most, in perchlorates, where our DFT code's match a calculation with all the electrons."}, "notes": ["Sites are numbered by element in the order of the structure's list, and are given only where an element's atoms differ by 0.05 e or more.", "A Bader charge is not an oxidation state: in a salt it's usually smaller, and in an alloy it also counts how the atoms share the space.", "Our own script averages the atoms' charges, and gives any maximum of the density on a bond between two like atoms of a non-metal or metalloid to those atoms.", "The values leave out spin–orbit coupling.", "The remaining notes are on the crystal's structure and ground state.", "A partly filled 5f shell has several states in r²SCAN, and a calculation can end in one that is up to 0.1 eV per atom above the lowest, with another gap and another ranking of the magnetic orders. In our tests against measurement, r²SCAN bound uranium's fluorides and chlorides too strongly, by 0.06 to 0.24 eV per atom, and most at its highest valences.", "The ground state's moments on uranium are the spins alone, without the orbital moments that spin–orbit coupling brings. The real moments on uranium, and their order, may be quite different, or they may vanish.", "r²SCAN puts the filled 5f levels of uranium too high and the empty ones too low, so the real gap may be much wider than r²SCAN's, as it was by 1.5 to 2 eV in our tests of three dioxides.", "With spin–orbit coupling a gap in r²SCAN+rVV10 is usually too narrow, so it needn't be nearer the real one than the gap without.", "r²SCAN+rVV10 can choose the wrong magnetic order, or give one to a crystal that really has none."], "caution": "The crystal's structure or ground state is in some doubt; see the notes after the results.", "structure": {"cell": {"a": 6.35, "b": 6.306, "c": 8.893, "alpha": 82.92, "beta": 72.71, "gamma": 78.17}, "sites": [["Tl", "1a", 0, 0, 0], ["U", "1b", 0, 0, 0.5], ["H", "2i", 0.2958, 0.5516, 0.7358], ["Cl", "2i", 0.2452, 0.1049, 0.6464], ["Cl", "2i", 0.2422, 0.6302, 0.4745], ["Cl", "2i", 0.2433, 0.129, 0.2353], ["Cl", "2i", 0.2971, 0.5131, 0.8822]], "relaxed_in": "r²SCAN+rVV10", "starting_structure": "a calculated one from the Alexandria database"}, "values": {"mean_charges_e": {"Tl": 0.8, "U": 2.5, "H": 0.36, "Cl": -0.5}, "charges_of_unlike_sites_e": {"Cl1": -0.55, "Cl2": -0.53, "Cl3": -0.56, "Cl4": -0.36}, "mean_basin_volumes_Å3": {"Tl": 33.3, "U": 17.2, "H": 4.1, "Cl": 32.4}}, "ground_state": {"method": "r²SCAN+rVV10", "program": "our DFT code", "energy_above_hull_meV_per_atom": 13, "magnetic_order": "ferromagnetic", "kind_of_order_is_decided_in_this_method": false}, "notes_on_the_results": {"notes": ["The basins leave out 4% of the cell, where the density is under 0.001 electrons per bohr³.", "The remaining notes are on the crystal's structure and ground state.", "The magnetic order is undecided, since the lowest states are too close to rank with confidence."]}, "run_times": {"this_property": ["Our DFT code, r²SCAN+rVV10 single point with Bader charges (12 atoms, 120 k-points, spin-polarised): 82 s on 16 vCPUs (Intel Xeon)."]}}